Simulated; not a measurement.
{"formula": "LiTl2SbO6", "space_group": "R3", "property": "effective masses", "method": {"name": "r²SCAN without spin–orbit coupling or phonons, as the bare bands' conductivity masses, averaged over each edge's carriers at 300 K", "program": "The DFT code and BoltzTraP2 26.3.1"}, "notes": ["A carrier's mass is the harmonic mean over directions.", "The distance to the next band is the least at one k-point, among the states within 0.1 eV of the edge.", "Spin–orbit coupling on its heavy atoms can change the masses markedly.", "The remaining notes are on the crystal's structure and ground state.", "The gap in r²SCAN is typically 20 to 30% too narrow, by our tests."], "caution": "Some of these results are doubtful; see the notes after them.", "structure": {"cell": {"a": 5.495, "c": 14.312}, "sites": [["Li", "3a", 0, 0, 0], ["Tl", "3a", 0, 0, 0.2307], ["Tl", "3a", 0, 0, 0.7342], ["Sb", "3a", 0, 0, 0.5156], ["O", "9b", 0.0301, 0.7311, 0.6044], ["O", "9b", 0.0518, 0.3373, 0.1106]], "relaxed_in": "r²SCAN", "starting_structure": "a calculated one from the Alexandria database"}, "values": {"electron_mass_mₑ": 0.27, "electron_masses_by_direction_mₑ": {"in the ab plane": 0.26, "along c": 0.29}, "electron_density_of_states_mass_mₑ": 0.26, "effective_density_of_conduction_states_at_300_K_per_cm3": 3.4e+18, "conduction_bottom_at": "Γ", "distance_to_the_next_conduction_band_eV": 2.55, "hole_mass_mₑ": 3.4, "hole_masses_by_direction_mₑ": {"in the ab plane": 2.8, "along c": 6.2}, "hole_density_of_states_mass_mₑ": 7.9, "effective_density_of_valence_states_at_300_K_per_cm3": 5.6e+20, "valence_top_at": "Γ", "distance_to_the_next_valence_band_eV": 0.0}, "ground_state": {"method": "r²SCAN", "program": "dft", "energy_above_hull_meV_per_atom": 29, "magnetic_order": "none"}, "notes_on_the_results": {"notes": ["Two bands meet at the valence top, to within 5 meV.", "The gap of these bands, 1.12 eV, is well under HSE06's with spin–orbit coupling, 1.96, so a light band's mass is probably too light."], "on_the_method": {"known_error": "We have no test on bands as narrow as its holes', whose masses depend strongly on the functional, and whose real carriers often hop as small polarons."}}, "run_times": {"this_property": ["r²SCAN single point with band energies, 2 runs (10 atoms, 98 k-points): 9 s (bands at 1 k-point) and 15 s (bands at 74 k-points) on 4 vCPUs (Intel Xeon).", "r²SCAN single point with band energies, 4 runs (10 atoms, 98 k-points): from 11 s (bands at 287 k-points) to 21 s (bands at 320 k-points) on 16 vCPUs (Intel Xeon), summing to 62 s.", "BoltzTraP2, band interpolation and Boltzmann transport (10 atoms, 4 bands, 592 irreducible k-points): 11 s on 4 vCPUs (AMD EPYC).", "Together these used 19 vCPU-minutes."]}}